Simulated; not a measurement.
{"formula": "FeTe2", "space_group": "Pnnm", "property": "point defect", "of": {"defect": "As on Te's site"}, "method": {"name": "DD-RSH-CAM supercell at one k-point, with the atoms held where r²SCAN left them after a search in PBEsol, and corrected for its size", "program": "VASP 6.6.1, with our DFT code for the band gap and the permittivities, and pydefect 0.10.1 for the correction", "known_error": "Four deep acceptors' levels were 0.4 to 1.2 eV deeper than measured."}, "notes": ["Charges from +1 to −1 were calculated, in a supercell of 48 atoms whose images lie 10.5 Å apart. There, at one mean-value k-point, away from Γ, VASP relaxed eight defect structures with PBEsol, and then, with r²SCAN, the best at each charge that the defect held. A relaxation stops, often at its first step in the second functional, once it is predicted to gain under 4 meV more in the first or 8 meV in the second, and that gain is counted. One that runs out of steps may have up to 50 meV left. The size correction (after Kumagai and Oba) uses a static permittivity of 21 to 32 by axis."], "caution": "Some of these results are doubtful; see the notes after them.", "structure": {"cell": {"a": 5.246, "b": 6.246, "c": 3.88}, "sites": [["Fe", "2a", 0, 0, 0], ["Te", "4g", 0.2241, 0.363, 0]], "relaxed_in": "r²SCAN", "starting_structure": "a calculated one from the Materials Project"}, "values": {"stable_charges": null, "transition_levels": null}, "ground_state": {"method": "r²SCAN", "program": "our DFT code", "energy_above_hull_meV_per_atom": 25, "magnetic_order": "none"}, "notes_on_the_results": {"notes": ["VASP then ran DD-RSH-CAM on three of the defect's structures and on the perfect cell, with the atoms held. Those are the states that were stable in r²SCAN or might become so, and the hybrid hasn't tested any other charge. The valence-band top is the perfect cell's highest level, moved by r²SCAN's step from its k-point to the true top, and the gap of 0.8 eV is DD-RSH-CAM's by our DFT code. These values leave out spin–orbit coupling, which narrows the ground state's gap by 0.02 eV. DD-RSH-CAM's share of exact exchange falls from 100% at short range to 5% at long range, which is the inverse of the crystal's electronic permittivity, and is half way between at 0.4 Å. Where a band edge is made of d levels whose shell isn't full, DD-RSH-CAM's gap can be far too wide: by 1 to 3 eV in the monoxides from MnO to NiO (Liu et al., 2020, J. Phys.: Condens. Matter 32, 015502). In our tests it is 0.7 eV too wide in TiO₂, whose shell is empty, and in LiCoO₂, whose cobalt has no moment, it is 6.5 eV where HSE06 gives 4.2.", "Its levels in DD-RSH-CAM aren't settled, since not every run finished soundly.", "Counting from the valence-band top, the study from r²SCAN's energies, in HSE06's gap of 1.1 eV, has (0/−1) shallow, under 0.01 eV from the valence-band top by a hydrogen-like model.", "These further numbers aren't settled. By DD-RSH-CAM's own states, at +1 and −1, the charge is −1 throughout the gap.", "The remaining notes are on the crystal's structure and ground state.", "In r²SCAN, a gap as narrow as this crystal's is often half the real one, or less."]}, "run_times": {"this_property": ["Our DFT code, r²SCAN DFPT permittivity and Born charges with their ground state (6 atoms, 200 k-points, further k-points of its own for the field's response): 18 s on 16 vCPUs (AMD EPYC).", "Our DFT code, RPA@r²SCAN dielectric matrix at one q-point with its ground state (6 atoms, 4 k-points, 1,141 empty bands, 150 eV screening cutoff): 9 s on 16 vCPUs (AMD EPYC).", "Our DFT code, DD-RSH-CAM single point, 2 runs (6 atoms, 175 k-points): 34 to 50 s each on 16 vCPUs.", "Our DFT code, DD-RSH-CAM's screened stand-in single point with band energies (6 atoms, 175 k-points, bands at 8 k-points): 3.0 min on 16 vCPUs (AMD EPYC).", "Our DFT code, r²SCAN single point (6 atoms, 72 k-points): 6 s on 4 vCPUs (AMD EPYC).", "Our DFT code, HSE06 single point with band energies (6 atoms, 175 k-points, bands at 8 k-points): 2.1 min on 16 vCPUs (AMD EPYC).", "Our DFT code, r²SCAN single point with band energies (6 atoms, 180 k-points, bands at 4 k-points): 8 s on 4 vCPUs (AMD EPYC).", "Our DFT code, r²SCAN DFPT Γ-point phonons, permittivity and Born charges with their ground state (6 atoms, 200 k-points, further k-points of its own for the field's response): 41 s on 16 vCPUs (AMD EPYC).", "pydefect, finite-size charge corrections, 10 runs: 2 to 3 s each on 4 vCPUs (AMD EPYC), summing to 21 s.", "Its runs, timed or not, include those on the perfect crystal, and the semilocal search for the defect's structures."]}}